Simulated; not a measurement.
{"formula": "Cu2MgCr4S8", "space_group": "R-3m", "property": "magnetocrystalline anisotropy and orbital moments", "method": {"name": "r²SCAN with spin–orbit coupling, in the projected form, by second variation, without the spins' canting", "program": "dft", "known_error": "On insulators with first-row d³ or high-spin d⁵ ions in our tests, it missed the measured anisotropy by up to 0.35 meV per magnetic atom. On eight of those in the DFT code, second variation missed by up to 0.13 meV, which was half of that crystal's measured value, and gave the wrong sign for one with a tiny anisotropy. r²SCAN has no unique form for spins that can tilt. On 60 random magnets with small cells, in the DFT code but with older PAW data and coarser k-meshes, the spin–orbit part in its multicollinear form, which we trust less, differed from the projected form's by a median of 21%, and had the other sign for 6."}, "notes": ["These values belong to the calculated collinear order, which may well not be the real one, and another order would have others.", "The anisotropy is for 0 K, and includes the dipolar energy. We haven't tested the orbital moments against measurements.", "An element's sites are numbered as they come in the structure.", "The remaining notes are on the crystal's structure and ground state.", "r²SCAN can choose the wrong magnetic order, or give one to a crystal that really has none."], "caution": "Some of these results are doubtful; see the notes after them.", "structure": {"cell": {"a": 6.999, "c": 17.822}, "sites": [["Cu", "6c", 0, 0, 0.1406], ["Mg", "3a", 0, 0, 0], ["Cr", "3b", 0, 0, 0.5], ["Cr", "9e", 0.5, 0, 0], ["S", "6c", 0, 0, 0.2635], ["S", "18h", 0.1576, 0.8424, 0.5852]], "relaxed_in": "r²SCAN", "starting_structure": "a calculated one from the Materials Project"}, "values": {"anisotropy_constant_MJ_per_m3": -0.052, "anisotropy_energy_meV_per_magnetic_atom": -0.021, "easy_plane_at_right_angles_to": "c", "direction_is_clear_of_the_known_error": false, "spin_magnetisation_T": 0.55, "orbital_moments_μB": {"spins along c": {"Cu": 0.003, "Cr1": -0.019, "Cr2": -0.015}, "spins along a": {"Cu": 0.005, "Cr1": -0.019, "Cr2": -0.017}}}, "ground_state": {"method": "r²SCAN", "program": "dft", "energy_above_hull_meV_per_atom": 20, "magnetic_order": "ferromagnetic"}, "notes_on_the_results": {"notes": ["Spin–orbit coupling is added to the collinear state by second variation. In r²SCAN the spin moments within atomic spheres are Cu −0.04, Cr1 2.86, Cr2 2.75, S1 −0.04, S2 −0.06 μB. Without spin–orbit coupling, and on a rough k-mesh, the gap is about 0.5 eV.", "The spins come out lying in the plane at right angles to c. Along c they cost 0.0205 meV per magnetic atom more, so K = −0.052 MJ/m³. K is less than semilocal functionals usually miss by in an insulator, so which direction is easier isn't settled.", "In meV per magnetic atom, the energy along a less that along c is made of −0.0192 from spin–orbit coupling in second variation and −0.0013 from the dipolar fields between the atoms (without a sample's shape). Half the change in each element's spin–orbit energy is Cu −0.0051, Mg +0.0000, Cr −0.0158, S +0.0018. That splits what two elements cause together equally between them, and would add up to the first part if second order were exact.", "Orbital moments are means over a site's atoms, projected on orthogonalised (Löwdin) atomic orbitals, in second variation, and positive where parallel to the atom's spin.", "The anisotropy field 2|K|/M would be 0.236 T, but no field, magnetic hardness or energy product is given as a value, since K's sign isn't settled.", "The dipolar part is summed over the spin density of the run without spin–orbit coupling. It leaves out each atom's field on itself, taking an atom to be all the points that lie nearest to it. With touching spheres as the atoms, it would be −0.0016 meV per magnetic atom, in place of −0.0013.", "In its projected form, r²SCAN sees the spin density only along the direction that is being tested, so a tilt of the spins away from that direction has no exchange field. Symmetry lets the spins cant when they lie along some of these directions. The projected form leaves out the energy of that canting, which can exceed the whole anisotropy, and reverse its sign. Second variation in the multicollinear form, which includes canting but can also give an ion a false anisotropy, above all one of spin ½, would make the whole energy along a less that along c −0.0145 meV per magnetic atom, in place of −0.0205.", "The finest k-mesh has 512 points, with a smearing of 0.05 eV. The directions are compared by their free energies at that smearing. The PAW data and the cutoff, of 528 eV, are the defaults of the DFT code.", "The remaining notes are on the crystal's structure and ground state.", "Learned potentials relaxed some other structures of this formula and put them higher, and DFT didn't calculate them, so one may still be lower.", "Without a U, the gap in r²SCAN of a compound with moments on an open d shell can be several times too narrow."]}, "run_times": {"this_property": ["r²SCAN single point (15 atoms, 4×4×4 k-mesh, spin-polarised): 15 s on 4 vCPUs (Intel Xeon).", "NumPy and SciPy, dipolar sum over the spin density: 11 s on 4 vCPUs (Intel Xeon).", "r²SCAN single point with force-theorem magnetic anisotropy, continued from the converged state, 2 runs (15 atoms, 4×4×4 k-mesh, 8×8×8 k-mesh for the non-self-consistent bands, spin-polarised): 1.9 to 4.1 min each on 4 vCPUs (Intel Xeon).", "Together these used 26 vCPU-minutes."]}}